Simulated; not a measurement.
{"formula": "CrGeTe6", "space_group": "C2/m", "property": "magnetic ground state among collinear orders", "method": {"name": "r²SCAN+rVV10", "program": "dft", "known_error": "On metals of V to Ni other than oxides and halides in our tests, it told rightly whether a magnet has a net moment or is an antiferromagnet in 82 of 96, made strong magnets' net moments 14% too large on average, and gave moments to 13 of 22 that have no magnetic order. Its competing phases and elements may have used any of our builds. Put on one zero, their energies agreed within 0.13 meV per atom in nine of ten, but about one magnetic run in fifty ended in another state."}, "notes": ["The moments are spins alone, and a site's is that within a sphere whose radius is about 0.4 of its atom's shortest bond.", "A label such as Te1 counts that element's sites, in the structure's order.", "The values with spin–orbit coupling rest on a further run, with no atom moved and the spins started along c. All the others leave it out.", "The polarisation is averaged over about 0.1 eV.", "Moments that are too large can reverse the polarisation's sign, as they do in iron.", "In our tests, without rVV10, r²SCAN made most magnetic metals' net moments too large, a few by over half. A weak moment can be several times too large, and even a large one may not be real."], "caution": "Some of these results are doubtful; see the notes after them.", "structure": {"cell": {"a": 14.31, "b": 3.926, "c": 17.167, "beta": 100.21}, "sites": [["Cr", "4i", 0.2073, 0, 0.2455], ["Ge", "4i", 0.2389, 0, 0.4047], ["Te", "4i", 0.0883, 0, 0.1066], ["Te", "4i", 0.108, 0, 0.6379], ["Te", "4i", 0.1766, 0, 0.7971], ["Te", "4i", 0.3392, 0, 0.991], ["Te", "4i", 0.3708, 0, 0.5376], ["Te", "4i", 0.4214, 0, 0.7428]], "relaxed_in": "r²SCAN+rVV10", "starting_structure": "a calculated one from the Open Quantum Materials Database"}, "values": {"magnetic_order": "ferromagnetic", "kind_of_order_is_decided_in_this_method": false, "net_moment_μB_per_formula_unit": 2.72, "magnetisation_T": 0.13, "site_moments_μB": {"Cr": 3.05, "Te1": -0.07, "Te3": -0.11, "Te5": -0.03, "Te6": -0.11}, "spin_polarisation_at_fermi_level_percent": 12, "with_spin_orbit": {"sizes_of_spin_moments_μB": {"Cr": 3.06}, "net_spin_moment_μB_per_formula_unit": 2.78}, "without_it_on_the_same_k_points": {"sizes_of_spin_moments_μB": {"Cr": 3.05}, "net_spin_moment_μB_per_formula_unit": 2.73}, "list_of_orders": [{"order": "parallel spins", "energy_meV_per_magnetic_atom": 0}, {"order": "spins opposed in none of the Cr–Cr pairs at 3.92 Å, none at 7.42 Å, none at 8.83 Å and all at 8.96 Å", "energy_meV_per_magnetic_atom": 0.9}, {"order": "spins opposed in none of the Cr–Cr pairs at 3.92 Å, none at 7.42 Å, all at 8.83 Å and none at 8.96 Å", "energy_meV_per_magnetic_atom": 2.8}, {"order": "spins opposed in none of the Cr–Cr pairs at 3.92 Å, all at 7.42 Å, all at 8.83 Å and none at 8.96 Å", "energy_meV_per_magnetic_atom": 3.5}, {"order": "spins opposed in all of the Cr–Cr pairs at 3.92 Å, half at 7.42 Å, half at 8.83 Å and half at 8.96 Å", "energy_meV_per_magnetic_atom": 43}]}, "ground_state": {"method": "r²SCAN+rVV10", "program": "dft", "energy_above_hull_meV_per_atom": 128}, "notes_on_the_results": {"notes": ["By their coarse meshes of k-points, the list's energies can be several meV off.", "The crystal's relaxation moved far from the starting structure.", "The magnetic order is undecided, since the lowest states are too close to rank with confidence. One of them has opposed spins and no net moment, and the values are for another.", "This is the lowest state found from ten collinear starts. The list's distances and energies, per Cr, are from rougher runs with fewer k-points, on the structure relaxed from parallel spins. With the two compared states relaxed and with the full k-points, the best other state lies 1.8 meV per Cr higher. The list leaves out further states, from +4.3 up."]}}